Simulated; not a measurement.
{"formula": "MgHgSe2", "space_group": "Pmn2_1", "property": "electronic permittivity and Born charges", "method": {"name": "HSE06 perturbation theory, with the ions held, on the structure from r²SCAN+rVV10", "program": "dft", "known_error": "In our tests of HSE06 on 19 crystals without moments, the electronic permittivity was typically 2% from the measured one, and at worst 35% too low."}, "notes": ["The indices and the reflectance, at normal incidence, hold well below the gap and above the vibrations, and the polarisability is by Clausius and Mossotti's relation. A single permittivity is a mean over directions, and the single index and the reflectance follow from the mean electronic permittivity. The principal indices are listed lowest first, and the birefringence is their spread.", "Tensors have x along a and y in the plane of a and b, and a Born tensor is that of the atom at its site's listed position, with a row for each direction of the field. An element's sites are numbered in the structure's order.", "The structure's stability wasn't tested in HSE06.", "The values leave out spin–orbit coupling.", "The remaining notes are on the crystal's structure and ground state.", "Without spin–orbit coupling, a narrow gap in r²SCAN+rVV10 of a compound of Sb, Te, Hg or Tl can be too wide as well as too narrow."], "caution": "Some of these results are doubtful; see the notes after them.", "values": {"electronic_permittivity": 6.22, "refractive_index": 2.49, "principal_refractive_indices": [2.459, 2.485, 2.537], "birefringence": 0.079, "reflectance_below_the_gap": 0.183, "electronic_polarisability_Å3_per_formula_unit": 16.7, "electronic_permittivity_tensor": [[6.44, 0, 0], [0, 6.05, 0], [0, 0, 6.18]], "born_charges_e": [{"site": "Mg", "mean": 1.93, "tensor": [[1.83, 0, 0], [0, 2.05, 0.26], [0, -0.32, 1.93]]}, {"site": "Hg", "mean": 2.62, "tensor": [[2.71, 0, 0], [0, 2.42, 0.22], [0, -0.32, 2.73]]}, {"site": "Se1", "mean": -2.13, "tensor": [[-1.93, 0, 0], [0, -2.29, -0.14], [0, -0.06, -2.15]]}, {"site": "Se2", "mean": -2.43, "tensor": [[-2.61, 0, 0], [0, -2.18, -0.05], [0, -0.11, -2.5]]}]}, "structure": {"cell": {"a": 4.292, "b": 7.333, "c": 6.979}, "sites": [["Mg", "2a", 0, 0.0803, 0], ["Hg", "2a", 0, 0.4085, 0.4966], ["Se", "2a", 0, 0.0663, 0.3677], ["Se", "2a", 0, 0.4105, 0.8789]], "relaxed_in": "r²SCAN+rVV10", "starting_structure": "a calculated one from the Alexandria database"}, "ground_state": {"method": "r²SCAN+rVV10", "program": "dft", "energy_above_hull_meV_per_atom": 35, "magnetic_order": "none"}, "notes_on_the_results": {"notes": ["Those differ slightly, which adds to the error of any difference between the runs, and can by itself fail a check.", "The field's first k-mesh was too coarse, so HSE06's response is from a finer one.", "Where the gap without exact exchange is narrow or closed, as it is here, HSE06's electronic permittivity can be far off."]}, "run_times": {"this_property": ["HSE06 single point (8 atoms, 54 k-points): 23 s on 16 vCPUs (AMD EPYC).", "HSE06 DFPT permittivity and Born charges with their ground state (8 atoms, 54 k-points, 360-point k-mesh for the field's response in a reduced basis, 18-point k-mesh for the exact exchange in that response): 23 min on 32 vCPUs (Intel Xeon).", "HSE06 DFPT permittivity and Born charges with their ground state (8 atoms, 160 k-points, further k-points of its own for the field's response): 9.0 min on 32 vCPUs (AMD EPYC).", "Together these used 17 vCPU-hours."]}}